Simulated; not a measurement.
{"formula": "ZnInGaO4", "crystal": "ordered InGaZnO4", "space_group": "R3m", "property": "how much a point defect lowers the lattice thermal conductivity", "of": {"defect": "Mn on In's site", "site": "3a (0, 0, 0.2153)", "charge": 1, "unpaired_electrons": 3, "guest's_distance_from_that_site_in_r²SCAN_Å": 0.0, "masses_amu": {"Mn": 54.9, "In": 114.8}, "1e20_per_cm3_as_percent_of_the_atoms": 0.12}, "series": ["Defects on In's site in ordered InGaZnO4, at a charge of +1, as scatterers of heat", "Mn on In's site in ordered InGaZnO4, at each charge, as a scatterer of heat", "Mn on In's site in different crystals, at a charge of +1, as a scatterer of heat"], "method": {"programs": "VASP 6.6.1 for the forces, phono3py 4.13 for three-phonon scattering and the Boltzmann equation, FourPhonon 1.3 for four-phonon scattering, and our own scripts for the sum over the three lowest branches, isotope scattering (by Tamura's formula), relaxations, force constants and T-matrix", "steps": ["The defect's spin and starting structure were taken from a separate search of ours in VASP, among several structures.", "It was relaxed in r²SCAN in supercells of 63 and 175 sites, and from r²SCAN's structure in HSE06 and in PBEsol in 63, each at that method's own lattice constants, in a uniform background charge, with its spin held. Its distances and stretching constants are given for the large supercell in r²SCAN, and for the small one in the other two. ", "In each of those, force constants were calculated for the guest and its first neighbours, and for any far-moved or spin-bearing atoms and their neighbours, by moves of ±0.02 Å, with symmetry used for equivalent atoms. In r²SCAN's small supercell that was done for the nearest 14 atoms, out to about the second neighbours, and every method takes the outer ones' part from there. HSE06 and PBEsol take the change from the small supercell to the large one from r²SCAN. Further out, to about 9 Å, the change in the force constants comes from the defect's strain and the pure crystal's third-order constants.", "Each phonon's rate of scattering is the T-matrix's, which holds to all orders for one defect in an endless crystal (after Mingo and others, 2010). It's averaged over the defect's orientations, multiplied by the concentration, and added to the phonon's other rates. A rate that is given for a frequency is a weighted mean over the phonons within about 12% of it, each scaled to it as the fourth power (or within about 20% and as the square, for the pure crystal's). So near a sharp resonance it can be far from the rate at that very frequency. Mass and bonds interfere, so their separate parts don't add up to the whole. A resonance here is a frequency at which one scattering channel's phase shift rises through an odd multiple of π/2, where that channel scatters as strongly as it can. It may be sharp or very broad, and is counted only if the shift goes on by at least 0.1π before it falls back. The shifts are found with the crystal's spectrum smoothed over about 0.2% of its highest frequency, so a resonance that needs a sharper feature of that spectrum, such as a flat band's edge, isn't counted. In 200 tests on coarser grids of frequencies and wavevectors, 96% gave the same result within 3%. In the others the lowest resonance moved by up to 60%, or was found on only one grid.", "The pure crystal was relaxed in each method, at 0 K and with no thermal expansion. HSE06's was relaxed in r²SCAN with the hybrid's change in the forces and stress added, as found in a supercell of 63 atoms.", "Its harmonic force constants come from moving each atom by ±0.02 Å, in r²SCAN in a supercell of 224 atoms. HSE06's and PBEsol's are those, plus the method's own difference from r²SCAN in 63 atoms. Each supercell has one k-point, away from Γ, and a cutoff of 420 eV. The dipoles' long-range part has VASP's Born charges in PBEsol, and the electronic permittivity in r²SCAN from our DFT code. It's multiplied by 1.07 in HSE06 and 0.89 in PBEsol, as fitted to their distant force constants.", "Its third- and fourth-order constants were fitted to the forces in small, randomly shaken supercells, in r²SCAN and in PBEsol. HSE06 has no fit of its own. It takes r²SCAN's, with the third order multiplied by 0.97, the ratio of the two methods' cubic forces in one shaken supercell.", "The conductivity is the lattice's alone, with three-phonon, four-phonon and natural isotope scattering, and is a mean over directions unless one is named. Relaxation times were summed over a mesh of 4,761 wavevectors, except in the three lowest branches, which our own script summed over 6,000 distinct ones that crowd towards Γ. There the three- and four-phonon rates are interpolated, with the three-phonon ones near Γ calculated on meshes two and four times as fine. For longer waves than were calculated, both are taken to fall as the square of the frequency. What the full solution of the Boltzmann equation adds to the relaxation times' result was taken from a mesh of 729 wavevectors, and the tunnelling between branches was added."], "known_error": "This method missed our pass mark against measurements at 300 K. For 11 impurities that give few free carriers, r²SCAN's added thermal resistivity is typically off by a factor of 1.6, either way, where the mark was 1.5. The worst three are off by 2.5 to 3, and the conductivity itself typically by 22%. Of 21 pairs of their samples that differ clearly, 15 are in the right order. A twelfth impurity gave no result. No oxide is in that check. It's much worse for dopants that give free carriers. For five in Si, 3C-SiC and GaN, the measured added resistivity is typically four times r²SCAN's, and can be far more, probably because the carriers' own scattering is left out. So these values aren't those of a crystal with that many free carriers. The change in the force constants is cut off beyond the nearest atoms, in every method alike. Against r²SCAN's own forces for a frozen sound wave, on ten dopants, that put the bonds' part of the scattering off by about 10% in the middle of the acoustic band, and by a typical factor of 1.5 (2.7 at worst) at the lowest frequencies tested, either way. Against published calculations of 12 defects, r²SCAN's added resistivity is within 40% for nine. For three shallow dopants it's about two to four times smaller than theirs, which we haven't explained."}, "results": {"r²SCAN": {"mean_conductivity_at_300_K_without_free_carriers_W_per_m_K": {"pure": 24.6, "1e17 per cm³": 24.6, "1e18 per cm³": 24.6, "1e19 per cm³": 24.3, "1e20 per cm³": 22.2, "1e21 per cm³": 15.3}, "defects_per_cm3_that_lower_it_by": {"a tenth": 1e+20, "half": "over 1e21"}, "with_1e20_defects_per_cm3": {"fall_at_300_K_percent": 9.9, "added_thermal_resistivity_at_300_K_m_K_per_kW": 4.4, "conductivity_at_300_K_with_part_of_the_scattering_W_per_m_K": {"the change of mass alone": 23.6, "the change of the bonds alone": 22.9}, "other_conductivities_W_per_m_K": {"across c, at 300 K": {"pure": 27.8, "with_defects": 24.8}, "along c, at 300 K": {"pure": 18.2, "with_defects": 17.0}, "at 200 K": {"pure": 43.5, "with_defects": 37.0}, "at 400 K": {"pure": 17.2, "with_defects": 16.0}, "at 600 K": {"pure": 10.6, "with_defects": 10.1}, "with boundaries that limit free paths to 20 nm, at 300 K": {"pure": 5.76, "with_defects": 5.24}, "with boundaries that limit free paths to 100 nm, at 300 K": {"pure": 10.4, "with_defects": 9.1}, "with boundaries that limit free paths to 1000 nm, at 300 K": {"pure": 17.0, "with_defects": 14.8}}, "below_which_half_of_the_heat_is_carried_by_relaxation_times_at_300_K": {"frequency_THz": {"pure": 1.7}, "free_path_nm": {"pure": 180}}, "mean_scattering_rates_of_phonons_at_300_K_per_ns": {"0.5 THz": {"by_the_defects": 0.012, "by_their_mass_alone": 0.0043, "by_their_bonds_alone": 0.008, "in_the_pure_crystal": 1.8}, "1 THz": {"by_the_defects": 0.19, "by_their_mass_alone": 0.065, "by_their_bonds_alone": 0.12, "in_the_pure_crystal": 8.0}, "1.5 THz": {"by_the_defects": 1.0, "by_their_mass_alone": 0.33, "by_their_bonds_alone": 0.72, "in_the_pure_crystal": 21}, "2 THz": {"by_the_defects": 3.0, "by_their_mass_alone": 0.75, "in_the_pure_crystal": 37}, "3 THz": {"by_the_defects": 39, "by_their_mass_alone": 12, "by_their_bonds_alone": 39, "in_the_pure_crystal": 130}, "4 THz": {"by_the_defects": 52, "by_their_mass_alone": 14, "by_their_bonds_alone": 34, "in_the_pure_crystal": 170}}}, "lowest_resonance": {"frequency_THz": 2.6}, "the_guest's_neighbours": [{"to": "3 O", "distance_Å": 1.96, "stretching_constant_eV_per_Å2": 4.0}, {"to": "3 O", "distance_Å": 1.97, "stretching_constant_eV_per_Å2": 3.3}], "In's_neighbours_in_the_pure_crystal": [{"to": "6 O", "distance_Å": 2.19, "stretching_constant_eV_per_Å2": 4.3}], "principal_stiffnesses_against_moving_that_atom_alone_eV_per_Å2": {"Mn": [19.2, 23.7, 23.7], "In in the pure crystal": [10.3, 19.5, 19.5]}}, "HSE06": {"mean_conductivity_at_300_K_without_free_carriers_W_per_m_K": {"pure": 25.5, "1e17 per cm³": 25.5, "1e18 per cm³": 25.5, "1e19 per cm³": 25.1, "1e20 per cm³": 22.9, "1e21 per cm³": 15.7}, "defects_per_cm3_that_lower_it_by": {"a tenth": 9.9e+19, "half": "over 1e21"}, "with_1e20_defects_per_cm3": {"fall_at_300_K_percent": 10, "added_thermal_resistivity_at_300_K_m_K_per_kW": 4.4, "conductivity_at_300_K_with_part_of_the_scattering_W_per_m_K": {"the change of mass alone": 24.5, "the change of the bonds alone": 23.6}, "other_conductivities_W_per_m_K": {"across c, at 300 K": {"pure": 28.7, "with_defects": 25.5}, "along c, at 300 K": {"pure": 19.1, "with_defects": 17.8}, "at 200 K": {"pure": 44.8, "with_defects": 38.0}, "at 400 K": {"pure": 17.8, "with_defects": 16.4}, "at 600 K": {"pure": 11.0, "with_defects": 10.5}, "with boundaries that limit free paths to 20 nm, at 300 K": {"pure": 5.88, "with_defects": 5.33}, "with boundaries that limit free paths to 100 nm, at 300 K": {"pure": 10.7, "with_defects": 9.3}, "with boundaries that limit free paths to 1000 nm, at 300 K": {"pure": 17.4, "with_defects": 15.2}}, "below_which_half_of_the_heat_is_carried_by_relaxation_times_at_300_K": {"frequency_THz": {"pure": 1.7}, "free_path_nm": {"pure": 180}}, "mean_scattering_rates_of_phonons_at_300_K_per_ns": {"0.5 THz": {"by_the_defects": 0.012, "by_their_mass_alone": 0.004, "by_their_bonds_alone": 0.0078, "in_the_pure_crystal": 1.7}, "1 THz": {"by_the_defects": 0.19, "by_their_mass_alone": 0.062, "by_their_bonds_alone": 0.12, "in_the_pure_crystal": 8.2}, "1.5 THz": {"by_the_defects": 1.0, "by_their_mass_alone": 0.32, "by_their_bonds_alone": 0.71, "in_the_pure_crystal": 20}, "2 THz": {"by_the_defects": 3.0, "by_their_mass_alone": 0.77, "by_their_bonds_alone": 2.3, "in_the_pure_crystal": 35}, "3 THz": {"by_the_defects": 48, "by_their_mass_alone": 11, "by_their_bonds_alone": 47, "in_the_pure_crystal": 120}, "4 THz": {"by_the_defects": 57, "by_their_mass_alone": 13, "by_their_bonds_alone": 40, "in_the_pure_crystal": 170}}}, "lowest_resonance": {"frequency_THz": 2.6}, "the_guest's_neighbours": [{"to": "5 O", "distance_Å": 1.96}, {"to": "1 O"}], "In's_neighbours_in_the_pure_crystal": [{"to": "6 O", "distance_Å": 2.19, "stretching_constant_eV_per_Å2": 4.1}], "principal_stiffnesses_against_moving_that_atom_alone_eV_per_Å2": {"Mn": [20.2, 24.5, 24.6], "In in the pure crystal": [10.3, 19.5, 19.5]}}, "PBEsol": {"mean_conductivity_at_300_K_without_free_carriers_W_per_m_K": {"pure": 23.3, "1e17 per cm³": 23.3, "1e18 per cm³": 23.3, "1e19 per cm³": 23.0, "1e20 per cm³": 21.0, "1e21 per cm³": 14.4}, "defects_per_cm3_that_lower_it_by": {"a tenth": 9.8e+19, "half": "over 1e21"}, "with_1e20_defects_per_cm3": {"fall_at_300_K_percent": 10, "added_thermal_resistivity_at_300_K_m_K_per_kW": 4.8, "conductivity_at_300_K_with_part_of_the_scattering_W_per_m_K": {"the change of mass alone": 22.4, "the change of the bonds alone": 21.6}, "other_conductivities_W_per_m_K": {"across c, at 300 K": {"pure": 26.2, "with_defects": 23.3}, "along c, at 300 K": {"pure": 17.5, "with_defects": 16.3}, "at 200 K": {"pure": 41.0, "with_defects": 34.8}, "at 400 K": {"pure": 16.3, "with_defects": 15.1}, "at 600 K": {"pure": 10.2, "with_defects": 9.68}, "with boundaries that limit free paths to 20 nm, at 300 K": {"pure": 5.48, "with_defects": 4.96}, "with boundaries that limit free paths to 100 nm, at 300 K": {"pure": 9.81, "with_defects": 8.56}, "with boundaries that limit free paths to 1000 nm, at 300 K": {"pure": 16.0, "with_defects": 14.0}}, "below_which_half_of_the_heat_is_carried_by_relaxation_times_at_300_K": {"frequency_THz": {"pure": 1.6}, "free_path_nm": {"pure": 190}}, "mean_scattering_rates_of_phonons_at_300_K_per_ns": {"0.5 THz": {"by_the_defects": 0.015, "by_their_mass_alone": 0.0047, "by_their_bonds_alone": 0.01, "in_the_pure_crystal": 1.9}, "1 THz": {"by_the_defects": 0.23, "by_their_mass_alone": 0.071, "by_their_bonds_alone": 0.15, "in_the_pure_crystal": 8.4}, "1.5 THz": {"by_the_defects": 1.2, "by_their_mass_alone": 0.36, "by_their_bonds_alone": 0.83, "in_the_pure_crystal": 22}, "2 THz": {"by_the_defects": 4.2, "by_their_mass_alone": 0.83, "by_their_bonds_alone": 3.5, "in_the_pure_crystal": 40}, "3 THz": {"by_the_defects": 26, "by_their_mass_alone": 11, "by_their_bonds_alone": 28, "in_the_pure_crystal": 120}, "4 THz": {"by_the_defects": 59, "by_their_mass_alone": 17, "by_their_bonds_alone": 43, "in_the_pure_crystal": 190}}}, "the_guest's_neighbours": [{"to": "2 O"}, {"to": "3 O", "distance_Å": 1.96, "stretching_constant_eV_per_Å2": 3.0}, {"to": "1 O"}], "In's_neighbours_in_the_pure_crystal": [{"to": "6 O", "distance_Å": 2.19, "stretching_constant_eV_per_Å2": 4.1}], "principal_stiffnesses_against_moving_that_atom_alone_eV_per_Å2": {"Mn": [17.6, 22.1, 22.1], "In in the pure crystal": [9.7, 18.4, 18.4]}}}, "structure": {"host": {"cell_in_Å": {"r²SCAN": {"a": 3.317, "c": 25.809}, "HSE06": {"a": 3.313, "c": 25.837}, "PBEsol": {"a": 3.317, "c": 25.791}}, "sites_in_r²SCAN": [["Zn", "3a", 0.0, 0.0, -0.0004], ["In", "3a", 0.0, 0.0, 0.2153], ["Ga", "3a", 0.0, 0.0, 0.4313], ["O", "3a", 0.0, 0.0, 0.0973], ["O", "3a", 0.0, 0.0, 0.3548], ["O", "3a", 0.0, 0.0, 0.507], ["O", "3a", 0.0, 0.0, 0.9232]], "starting_structure": "a calculated one from the Materials Project"}, "the_guest's_place_in_r²SCAN_as_fractions_of_the_cell": [0.0, 0.0, 0.215], "nearby_atoms_in_r²SCAN_in_Å_from_the_guest_with_x_along_a_and_y_in_the_plane_of_a_and_b": [["Mn", 0.0, 0.0, 0.0], ["O", -1.45, 0.84, 1.01], ["O", 0.0, -1.68, 1.01], ["O", 1.45, 0.84, 1.01], ["O", -1.46, -0.84, -1.03], ["O", 0.0, 1.68, -1.03], ["O", 1.46, -0.84, -1.03], ["O", 0.0, 0.0, -3.17], ["In", 1.64, -2.84, -0.02], ["In", 1.64, 2.84, -0.02], ["In", -1.64, 2.84, -0.02], ["In", 3.28, 0.0, -0.02], ["In", -3.28, 0.0, -0.02], ["In", -1.64, -2.84, -0.02]]}, "notes": {"on all the methods": ["These values are for this defect alone, spread at random, with no clusters or precipitates. The higher concentrations may be far more than the crystal can dissolve.", "A charged defect comes with free carriers or with other defects that balance its charge, and their own scattering is left out, as is any heat that carriers conduct. For a shallow dopant, the free carriers can scatter more than the dopant does.", "The charge's pull on the ions is included only within the supercell. In 16 tests in r²SCAN, carrying it on to 11 Å by Coulomb's law typically raised the added resistivity by about 10% (from −4 to +21%), so it's probably a little low here, unless other charges screen that pull. The rates at the lowest frequencies typically rose by half, and at most nearly threefold, while some others fell. In 56 more tests it moved the lowest resonance by over 10% in about a tenth, and at most by a factor of two.", "Scattering by the defect's spin, or by its hopping between equivalent distortions, is left out.", "In r²SCAN the defect has less symmetry in the small supercell than in the large one. So where HSE06 and PBEsol split neighbours or stiffnesses that are alike in r²SCAN, that's probably their small supercell's doing.", "Spin–orbit coupling is left out.", "In r²SCAN, the added resistivity at 1e20 per cm³ changes by 0.13% without the finest mesh of wavevectors, by relaxation times, and by 17% if the second neighbours' own force constants come from the strain alone. So the change in the bonds reaches far, and some of it probably lies beyond the atoms that were moved.", "The real material's atoms are disordered, which scatters phonons strongly. This ordered model conducts much better, so a defect lowers its conductivity by a larger share.", "The pure crystal's own force constants and scattering rates were calculated once beforehand, in 1,491 core-hours, which the runs below leave out.", "VASP prints its BRMIX warning once in a charged cell's first, rough run, since that starts from neutral atoms' density. That one is harmless."]}, "run_times": ["r²SCAN relaxation in VASP, 2 runs (63 atoms): 1,233 to 2,137 s each on 16 vCPUs (AMD EPYC, Intel Xeon).", "r²SCAN force constants in VASP, 5 runs (63 atoms): 1,773 to 3,465 s each on 16 vCPUs (AMD EPYC, Intel Xeon).", "the change in the force constants, and the supercell's stability, 4 runs: 2 to 3 s each on 4 vCPUs (AMD EPYC, Intel Xeon).", "r²SCAN relaxation in VASP, 2 runs (175 atoms): 3,332 to 16,614 s each on 32 vCPUs (AMD EPYC).", "r²SCAN force constants in VASP, 3 runs (175 atoms): 6,241 to 9,629 s each on 32 vCPUs (AMD EPYC, Intel Xeon).", "the T-matrix, and the Boltzmann equation in phono3py, 3 runs: 151 to 290 s each on 16 vCPUs (AMD EPYC, Intel Xeon).", "the scattering's phase shifts, for any resonances, 3 runs: 59 to 94 s each on 16 vCPUs (AMD EPYC).", "HSE06 relaxation in VASP (63 atoms): 1,389 s on 32 vCPUs (AMD EPYC).", "HSE06 single point, with the orbitals' phases, in VASP (63 atoms): 551 s on 32 vCPUs (Intel Xeon).", "HSE06 force constants in VASP, 5 runs (63 atoms): 1,893 to 2,893 s each on 32 vCPUs (AMD EPYC, Intel Xeon).", "PBEsol relaxation in VASP (63 atoms): 579 s on 16 vCPUs (Intel Xeon).", "PBEsol force constants in VASP (63 atoms): 4,188 s on 16 vCPUs (AMD EPYC)."]}